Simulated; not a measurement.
{"formula": "Sc4RuAg", "space_group": "P4/mmm", "property": "relaxed structure and formation energy", "method": {"name": "r²SCAN", "program": "dft", "known_error": "On alloys and other crystals with few anions or none in our tests, it missed measured formation enthalpies by 0.05 eV per atom and volumes by 1.5% on average. Its competing phases and elements may have used any of our builds. Put on one zero, their energies agreed within 0.13 meV per atom in nine of ten, but about one magnetic run in fifty ended in another state."}, "notes": ["A learned potential took the relaxation's first steps, and DFT finished it. No distortion of lower symmetry was looked for, except any that an order of spins or orbitals brings, so the crystal may be unstable against one.", "The hull is built from a list of measured and predicted phases of these elements, in the same method. Most of those were relaxed by a learned potential and then loosely by DFT, which in a few left the potential's cell as it was.", "In our tests the cohesive energies of 22 transition metals missed by 0.4 eV per atom on average, and a compound carries its elements' errors in proportion.", "The states at the Fermi level are averaged over about 0.1 eV.", "A label such as Sc1 counts that element's sites, in the structure's order.", "The formation energy is relative to hcp Sc (ferromagnetic in r²SCAN, unlike the real metal; the moments lower that metal by about 40 meV per Sc atom), hcp Ru and fcc Ag.", "Our list of phases has no other structure of this formula, so none was compared.", "r²SCAN can give a metal moments that are too large, or that the real one lacks, and can choose the wrong order."], "structure": {"cell": {"a": 3.303, "c": 11.199}, "sites": [["Sc", "2g", 0, 0, 0.3389], ["Sc", "2h", 0.5, 0.5, 0.1338], ["Ru", "1a", 0, 0, 0], ["Ag", "1d", 0.5, 0.5, 0.5]], "relaxed_in": "r²SCAN", "before_relaxation": {"source": "a calculated one from the Alexandria database", "space_group": "P4/mmm", "cell": {"a": 3.264, "c": 11.741}, "sites": [["Sc", "2g", 0, 0, 0.3428], ["Sc", "2h", 0.5, 0.5, 0.1299], ["Ru", "1a", 0, 0, 0], ["Ag", "1d", 0.5, 0.5, 0.5]]}}, "values": {"formation_energy_eV_per_atom": -0.299, "energy_above_hull_meV_per_atom": 73, "cohesive_energy_eV_per_atom": 4.51, "band_gap_eV": 0.0, "states_at_fermi_level_per_eV_per_atom": 0.65, "unenhanced_sommerfeld_coefficient_mJ_per_K2_per_mol_of_atoms": 1.54, "density_g_per_cm3": 5.28, "volume_Å3_per_atom": 20.36, "magnetic_order": "ferromagnetic", "kind_of_order_is_decided_in_this_method": null, "net_moment_μB_per_formula_unit": 2.36, "dimensions_of_bonding": 3, "is_polar": false, "nearest_neighbours_Å": {"Sc–Ru": 2.77, "Sc–Ag": 2.95}, "neighbours": {"Sc1": "4 Ag at 2.95 Å and 9 Sc (4 at 3.28, 4 at 3.30 and 1 at 3.61 Å)", "Sc2": "4 Ru at 2.77 Å and 9 Sc (1 at 3.00, 4 at 3.28 and 4 at 3.30 Å)", "Ru": "8 Sc at 2.77 Å [cube]", "Ag": "8 Sc at 2.95 Å and 4 Ag at 3.30 Å [distorted cuboctahedron]"}, "shortest_distances_of_other_pairs_Å": {"Ru–Ru": 3.3}, "lowest_mixture_of_other_formulas": [{"formula": "Sc10RuAg3", "space_group": "P6_3/mmc", "share_of_atoms": 0.583, "formation_energy_eV_per_atom": -0.271, "structure_is_by_analogy": true}, {"formula": "Sc2Ru", "space_group": "I4/mmm", "share_of_atoms": 0.25, "formation_energy_eV_per_atom": -0.506, "structure_is_from": "OQMD"}, {"formula": "Sc2RuAg", "space_group": "P4/mmm", "share_of_atoms": 0.167, "formation_energy_eV_per_atom": -0.524, "structure_is_from": "OQMD"}], "energy_above_that_mixture_meV_per_atom": 73}, "notes_on_the_results": {"notes": ["An antiferromagnet with a longer period may be lower."]}, "run_times": {"relaxation_and_ground_state": ["The learned potential PET-MAD, first guess at the structure, which DFT may not use (6 atoms): 16 s on 4 vCPUs (AMD EPYC).", "r²SCAN single point, 19 runs: from 10 s (6 atoms, 392 k-points, light settings) to 57 s (12 atoms, 196 k-points, spin-polarised, light settings) on 4 vCPUs, summing to 8.7 min.", "r²SCAN relaxation, 4 runs (6 atoms, 288 k-points, spin-polarised): from 8 s (5 steps) to 25 s (8 steps) on 16 vCPUs (AMD EPYC), summing to 57 s.", "r²SCAN relaxation, 2 runs (6 atoms, 324 k-points, spin-polarised): 21 s (3 steps) and 56 s (6 steps) on 4 vCPUs (Intel Xeon).", "r²SCAN single point, 11 runs (6 atoms, spin-polarised): from 14 s (392 k-points, light settings) to 63 s (726 k-points) on 4 vCPUs (Intel Xeon), summing to 5.4 min.", "r²SCAN single point, 2 runs (12 atoms, spin-polarised, light settings): 96 s (200 k-points) and 97 s (196 k-points) on 4 vCPUs (Intel Xeon).", "r²SCAN single point with band energies (6 atoms, 726 k-points, bands at 164 k-points, spin-polarised): 38 s on 4 vCPUs (Intel Xeon).", "Together these used 93 vCPU-minutes."]}}